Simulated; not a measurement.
{"formula": "CeAuBi2", "space_group": "P4/nmm", "property": "a calculation that gave no result", "of": {"calculation": "magnetocrystalline anisotropy", "settings": {"functional": "r2SCAN", "self-consistent": false}}, "method": {"name": "magnetocrystalline anisotropy, for the crystal as relaxed in r²SCAN+rVV10", "program": "dft"}, "notes": ["The remaining notes are on the crystal's structure and ground state.", "r²SCAN leaves the 4f electron of trivalent Ce at the Fermi level, which can make an insulator a metal. A partly filled 4f shell has several states in r²SCAN, and a calculation can end in one that is up to 0.1 eV per atom above the lowest.", "r²SCAN+rVV10 can give a metal moments that are too large, or that the real one lacks, and can choose the wrong order."], "caution": "The crystal's structure or ground state is in some doubt; see the notes after the results.", "structure": {"origin_choice": 2, "cell": {"a": 4.64, "c": 9.988}, "sites": [["Ce", "2c", 0.25, 0.25, 0.2358], ["Au", "2a", 0.75, 0.25, 0], ["Bi", "2b", 0.75, 0.25, 0.5], ["Bi", "2c", 0.25, 0.25, 0.8143]], "relaxed_in": "r²SCAN+rVV10", "starting_structure": "a calculated one from the Materials Project"}, "ground_state": {"method": "r²SCAN+rVV10", "program": "dft", "energy_above_hull_meV_per_atom": 30, "magnetic_order": "antiferromagnetic"}, "notes_on_the_results": {"notes": ["The anisotropy is not settled, since the spins' response to spin–orbit coupling could not be solved.", "The remaining notes are on the crystal's structure and ground state.", "In its magnetic order, a distortion shifts atoms by up to 0.02 Å, which is averaged out in the structure that is given."]}, "run_times": {"this_calculation": ["r²SCAN single point with force-theorem magnetic anisotropy, stopped by an error (16 atoms, 96 k-points, spin-polarised): 2.5 min on 16 vCPUs (AMD EPYC)."]}}